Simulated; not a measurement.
{"conductor": "Au (fcc)", "space_group": "Fm-3m (225)", "shape": "a free-standing (111) film", "atoms_in_the_bare_cut's_repeat": "Au6", "nominal_thickness_nm_at_r²SCAN's_lattice": 1.43, "series": ["The (111) films of Au (fcc)"], "about": "The ballistic conductance counts the channels that are open along the current, with the atoms at rest. It's the most that this perfect periodic structure could pass, with ideal contacts, and isn't a resistivity: a real line conducts far less once it's longer than a mean free path, and roughness can scatter its surface's states most.", "method": "Plane-wave PAW DFT in VASP, in r²SCAN, PBEsol, RPBE and PBEsol+SOC, at 450 eV, with the datasets Au, about 15 Å of vacuum and no dipole correction. The structure is r²SCAN's, and in PBEsol and RPBE it's scaled evenly to that method's own bulk volume, without being relaxed again. PBEsol+SOC adds spin–orbit coupling to PBEsol's converged potential, without further self-consistency. The self-consistent run, which gives the work function, has a Gaussian smearing of 0.06 eV, and k-points that span 96 Å or more. In its fixed potential we took the bands and their slopes at 1218 k-points in r²SCAN, on a mesh that is 4 times as fine near the Fermi level. Our own script then continued each level linearly across its cell of that mesh, found the chemical potential at 300 K, and averaged the number of open channels over the electrons' energies. The bulk's values are calculated likewise, along the same direction. The nominal thickness is that of a layer that holds the conductor's atoms at the bulk's mean volume for an atom. The excess energy is at 0 K, over as much of the bulk crystal as its atoms make. 1 fΩ m² is 10⁻¹⁵ Ω m², and one quantum is 77.5 µS.", "structure_found_by": "It's a flat cut through the crystal. It keeps r²SCAN's bulk lattice along its plane, in the shortest repeat. PBEsol relaxed all its atoms, both as cut and from a shaken start with no symmetry. The shaken one ended no lower, to within 4 meV, so r²SCAN then relaxed the other. Longer repeats and other packings weren't searched, so it needn't be the lowest form, and a real film might reconstruct or break up. r²SCAN's relaxation has 0.1 eV of smearing, and k-points that span 40 Å or more. With those it also tried a start with parallel moments and one with mixed signs. No moment of 0.1 μB stayed that lowers the cell by 3 meV, so the final runs start with no spin.", "tests": "Our sums gave free electrons' exact conductance within 1% in one, two and three dimensions, but they can miscount at a node or a small gap, usually upwards, unless the mesh there is very fine. Several metals' bulk conductances are within about 1% of those that a second code, our DFT code, gave by another method, and CoSi's and CuAl2's within 3%. A finer mesh moved most tested bulks' by at most about 1%. In seven films, of Cu, Ru, Mo, NiAl, MoP, CoSi and NbAs, a cutoff of 600 eV, 5 Å more vacuum, denser k-points or a finer mesh for the bands moved r²SCAN's conductance by at most 1.1%, its excess energy by 0.4% and its work function by 0.03 eV (0.7%). ", "lab_check": "The conductance hasn't been checked against measurements. The work functions missed our check, on 24 clean faces of ten elements, in films of 1.5 nm or more, against Derry, Kern and Worth's recommended values (as arXiv:1902.07811 quotes them). On average r²SCAN's were 0.28 eV (5.9%) off, PBEsol's 0.20 eV (4.2%) and RPBE's 0.41 eV (8.7%), mostly too low, where our mark was 5%. Their changes between faces were 38 to 43% off, against a mark of 35%, though about 89% had the right sign.", "results": {"r²SCAN": {"ballistic_conductance_along": {"[10-1]": {"in_quanta_of_2e2_over_h_per_nm_of_width": 16.9, "per_area_of_the_cross_section_per_fOhm_m2": 0.914, "the_bulk's_per_fOhm_m2": 0.902, "over_the_bulk's": 1.01, "quanta_with_the_chemical_potential_shifted_by_eV": {"-0.2": 16.5, "-0.1": 16.8, "+0.1": 17.0, "+0.2": 17.2}, "conductivity_over_the_bulk's_if_all_states_had_one_lifetime": 0.982}, "[1-21]": {"in_quanta_of_2e2_over_h_per_nm_of_width": 15.6, "per_area_of_the_cross_section_per_fOhm_m2": 0.845, "the_bulk's_per_fOhm_m2": 0.865, "over_the_bulk's": 0.977, "quanta_with_the_chemical_potential_shifted_by_eV": {"-0.2": 15.2, "-0.1": 15.5, "+0.1": 15.7, "+0.2": 16.0}, "conductivity_over_the_bulk's_if_all_states_had_one_lifetime": 0.982}}, "density_of_states_at_the_chemical_potential_per_eV_and_atom_of_the_conductor": 0.28, "the_bulk's_density_of_states": 0.27, "work_function_eV": 5.19, "excess_energy_eV_per_atom": 0.134, "excess_energy_per_nominal_surface_J_m2": 0.87}, "PBEsol": {"lengths_scaled_by": 0.9891, "ballistic_conductance_along": {"[10-1]": {"in_quanta_of_2e2_over_h_per_nm_of_width": 17.1, "per_area_of_the_cross_section_per_fOhm_m2": 0.938, "the_bulk's_per_fOhm_m2": 0.918, "over_the_bulk's": 1.02, "quanta_with_the_chemical_potential_shifted_by_eV": {"-0.2": 16.5, "-0.1": 16.8, "+0.1": 17.4, "+0.2": 17.7}, "conductivity_over_the_bulk's_if_all_states_had_one_lifetime": 0.976}, "[1-21]": {"in_quanta_of_2e2_over_h_per_nm_of_width": 15.8, "per_area_of_the_cross_section_per_fOhm_m2": 0.867, "the_bulk's_per_fOhm_m2": 0.883, "over_the_bulk's": 0.982, "quanta_with_the_chemical_potential_shifted_by_eV": {"-0.2": 15.3, "-0.1": 15.5, "+0.1": 16.1, "+0.2": 16.4}, "conductivity_over_the_bulk's_if_all_states_had_one_lifetime": 0.976}}, "density_of_states_at_the_chemical_potential_per_eV_and_atom_of_the_conductor": 0.301, "the_bulk's_density_of_states": 0.284, "work_function_eV": 5.31, "excess_energy_eV_per_atom": 0.148, "excess_energy_per_nominal_surface_J_m2": 0.99}, "RPBE": {"lengths_scaled_by": 1.0173, "ballistic_conductance_along": {"[10-1]": {"in_quanta_of_2e2_over_h_per_nm_of_width": 16.6, "per_area_of_the_cross_section_per_fOhm_m2": 0.885, "the_bulk's_per_fOhm_m2": 0.873, "over_the_bulk's": 1.01, "quanta_with_the_chemical_potential_shifted_by_eV": {"-0.2": 16.2, "-0.1": 16.5, "+0.1": 16.7, "+0.2": 16.9}, "conductivity_over_the_bulk's_if_all_states_had_one_lifetime": 0.984}, "[1-21]": {"in_quanta_of_2e2_over_h_per_nm_of_width": 15.4, "per_area_of_the_cross_section_per_fOhm_m2": 0.819, "the_bulk's_per_fOhm_m2": 0.836, "over_the_bulk's": 0.979, "quanta_with_the_chemical_potential_shifted_by_eV": {"-0.2": 15.0, "-0.1": 15.3, "+0.1": 15.5, "+0.2": 15.7}, "conductivity_over_the_bulk's_if_all_states_had_one_lifetime": 0.984}}, "density_of_states_at_the_chemical_potential_per_eV_and_atom_of_the_conductor": 0.308, "the_bulk's_density_of_states": 0.295, "work_function_eV": 5.0, "excess_energy_eV_per_atom": 0.083, "excess_energy_per_nominal_surface_J_m2": 0.52}, "PBEsol+SOC": {"lengths_scaled_by": 0.9891, "ballistic_conductance_along": {"[10-1]": {"in_quanta_of_2e2_over_h_per_nm_of_width": 17.2, "per_area_of_the_cross_section_per_fOhm_m2": 0.943, "the_bulk's_per_fOhm_m2": 0.917, "over_the_bulk's": 1.03, "quanta_with_the_chemical_potential_shifted_by_eV": {"-0.2": 16.5, "-0.1": 16.9, "+0.1": 17.5, "+0.2": 17.8}, "conductivity_over_the_bulk's_if_all_states_had_one_lifetime": 0.978}, "[1-21]": {"in_quanta_of_2e2_over_h_per_nm_of_width": 15.9, "per_area_of_the_cross_section_per_fOhm_m2": 0.874, "the_bulk's_per_fOhm_m2": 0.884, "over_the_bulk's": 0.989, "quanta_with_the_chemical_potential_shifted_by_eV": {"-0.2": 15.2, "-0.1": 15.7, "+0.1": 16.2, "+0.2": 16.4}, "conductivity_over_the_bulk's_if_all_states_had_one_lifetime": 0.978}}, "density_of_states_at_the_chemical_potential_per_eV_and_atom_of_the_conductor": 0.318, "the_bulk's_density_of_states": 0.3}}, "agreement_on_the_conductance_per_area": {"[10-1]": {"range_across_methods_as_percent_of_their_mean": 6, "it_is": "within 3% of the bulk's in at least one method"}, "[1-21]": {"range_across_methods_as_percent_of_their_mean": 6, "it_is": "within 3% of the bulk's in at least one method"}}, "inside_the_film": {"about": "In r²SCAN. The shares of the conductance along [10-1] weigh each state by its projections on the atoms' spheres, which favour d orbitals.", "layers": 6, "spacings_of_the_top_layers_in_the_bulk_and_here_A": [[2.383, 2.404], [2.383, 2.362], [2.383, 2.352]], "percent_of_the_conductance_by_layer_from_the_top": [["Au", 17.7], ["Au", 16.0], ["Au", 16.3], ["Au", 16.3], ["Au", 16.0], ["Au", 17.7]]}, "structure_in_r²SCAN": {"repeat_A": [[2.9184, 0.0, 0.0], [1.4592, 2.5274, 0.0]], "currents'_directions": {"[10-1]": [1.0, 0.0, 0.0], "[1-21]": [0.0, -1.0, 0.0]}, "atoms_A": [["Au", 2.918, 1.685, 7.507], ["Au", 1.459, 0.842, 9.911], ["Au", 0.0, 0.0, 12.274], ["Au", 2.918, 1.685, 14.626], ["Au", 1.459, 0.842, 16.989], ["Au", 0.0, 0.0, 19.393]]}, "run_times": ["r²SCAN relaxation of a bulk crystal, in VASP, 2 runs (1 atoms): 11 to 29 s each on 16 vCPUs (AMD EPYC, Intel Xeon).", "r²SCAN bands of a bulk crystal, in VASP (1 atoms): 140 s on 16 vCPUs (AMD EPYC).", "PBEsol relaxation of a bulk crystal, in VASP, 2 runs (1 atoms): 5 to 12 s each on 16 vCPUs (AMD EPYC).", "PBEsol bands of a bulk crystal, in VASP (1 atoms): 50 s on 16 vCPUs (AMD EPYC).", "RPBE relaxation of a bulk crystal, in VASP, 2 runs (1 atoms): 8 to 11 s each on 16 vCPUs (AMD EPYC).", "RPBE bands of a bulk crystal, in VASP (1 atoms): 76 s on 16 vCPUs (Intel Xeon).", "PBEsol bands with spin–orbit coupling of a bulk crystal, in VASP (1 atoms): 169 s on 16 vCPUs (Intel Xeon).", "PBEsol relaxation of a film, in VASP, 2 runs (6 atoms): 84 to 192 s each on 16 vCPUs (AMD EPYC, Intel Xeon).", "r²SCAN relaxation of a film, in VASP (6 atoms): 240 s on 16 vCPUs (AMD EPYC).", "r²SCAN single point of a film, in VASP, 2 runs (6 atoms): 84 to 130 s each on 16 vCPUs (AMD EPYC).", "r²SCAN bands of a film, in VASP (6 atoms): 1,837 s on 16 vCPUs (AMD EPYC).", "r²SCAN single point of a bulk crystal, in VASP (1 atoms): 215 s on 16 vCPUs (AMD EPYC).", "PBEsol bands of a film, in VASP (6 atoms): 728 s on 16 vCPUs (Intel Xeon).", "PBEsol single point of a bulk crystal, in VASP (1 atoms): 62 s on 16 vCPUs (AMD EPYC).", "RPBE bands of a film, in VASP (6 atoms): 947 s on 16 vCPUs (AMD EPYC).", "RPBE single point of a bulk crystal, in VASP (1 atoms): 89 s on 16 vCPUs (AMD EPYC).", "PBEsol bands with spin–orbit coupling of a film, in VASP (6 atoms): 3,267 s on 16 vCPUs (AMD EPYC)."]}